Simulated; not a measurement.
{"formula": "InSnSb", "space_group": "Cm", "property": "Bader charges", "method": {"name": "r²SCAN+rVV10, with Bader's analysis of the density", "program": "our DFT code", "known_error": "In our tests on over 100 crystals, our DFT code's and VASP's mean charges of an element differed by 0.01 e in the median, and by about 0.3 e at most, in perchlorates, where our DFT code's match a calculation with all the electrons."}, "notes": ["Sites are numbered by element in the order of the structure's list, and are given only where an element's atoms differ by 0.05 e or more.", "A Bader charge is not an oxidation state: in a salt it's usually smaller, and in an alloy it also counts how the atoms share the space.", "Our own script averages the atoms' charges, and gives any maximum of the density on a bond between two like atoms of a non-metal or metalloid to those atoms.", "Electrons between the atoms, as in an electride, count as an atom's unless the density has a maximum there.", "The values leave out spin–orbit coupling."], "structure": {"cell": {"a": 6.668, "b": 5.902, "c": 8.603, "beta": 104.01}, "sites": [["In", "2a", 0, 0, 0], ["In", "2a", 0.0835, 0, 0.5999], ["Sn", "2a", 0.3408, 0, 0.3398], ["Sn", "2a", 0.4362, 0, 0.9349], ["Sb", "2a", 0.6546, 0, 0.6736], ["Sb", "2a", 0.763, 0, 0.2632]], "relaxed_in": "r²SCAN+rVV10", "starting_structure": "a calculated one from the Alexandria database"}, "values": {"mean_charges_e": {"In": 0.29, "Sn": 0.11, "Sb": -0.4}, "charges_of_unlike_sites_e": {"In1": 0.25, "In2": 0.34, "Sn1": 0.19, "Sn2": 0.02}, "mean_basin_volumes_Å3": {"In": 24.2, "Sn": 27.0, "Sb": 30.9}}, "ground_state": {"method": "r²SCAN+rVV10", "program": "our DFT code", "energy_above_hull_meV_per_atom": 137, "magnetic_order": "none"}, "run_times": {"this_property": ["Our DFT code, r²SCAN+rVV10 single point with Bader charges (6 atoms, 605 k-points): 23 s on 16 vCPUs (Intel Xeon)."]}}